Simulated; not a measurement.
{"formula": "Ga2Se5", "space_group": "I4/m", "property": "infrared spectrum", "method": {"name": "r²SCAN+rVV10, from the harmonic vibrations at Γ and the Born charges, with the response to a field in r²SCAN", "program": "dft", "known_error": "In our tests of r²SCAN on 200 measured infrared and Raman lines of 41 crystals, half of the frequencies were within 1.6% and nine in ten within 7%, soft ones worst, but no intensity was compared with a measurement."}, "notes": ["By symmetry, the optical modes are 2Ag + 3Bg + 2Eg, seen in Raman spectra alone; 2Au + 3Eu, seen in infrared spectra alone; and Bu, seen in neither.", "Only a few kinds of bond are examined in naming a mode's motion, so it may also stretch others.", "The lines are at their harmonic, transverse frequencies. Stability away from Γ wasn't calculated. Intensities are areas, averaged over directions and for a mole of the formula as it's written. A relative one has the largest as 100, and is null where symmetry forbids the line. Brackets give the direction of the field that is absorbed. Only the main shares of the kinetic energy are given.", "The remaining notes are on the crystal's structure and ground state.", "The gap in r²SCAN+rVV10 is typically 20 to 30% too narrow, by our tests."], "caution": "The crystal's structure or ground state is in some doubt; see the notes after the results.", "values": {"infrared_active_lines": 5, "strongest_line_cm-1": 118, "its_intensity_km_per_mol": 988, "total_intensity_km_per_mol": 2447, "highest_polar_longitudinal_frequency_cm-1": 271, "lines": [{"frequency_cm-1": 83, "symmetry": "Eg", "relative_intensity": null, "raman_active": true, "kinetic_energy": "Ga 56%, Se 44%"}, {"frequency_cm-1": 99, "symmetry": "Eu (⊥ c)", "relative_intensity": 48, "raman_active": false, "kinetic_energy": "Se 89%"}, {"frequency_cm-1": 118, "symmetry": "Eu (⊥ c)", "relative_intensity": 100, "raman_active": false, "kinetic_energy": "Se 88%"}, {"frequency_cm-1": 131, "symmetry": "Bg", "relative_intensity": null, "raman_active": true, "kinetic_energy": "Se 90%"}, {"frequency_cm-1": 133, "symmetry": "Au (∥ c)", "relative_intensity": 5, "raman_active": false, "kinetic_energy": "Se 87%"}, {"frequency_cm-1": 134, "symmetry": "Ag", "relative_intensity": null, "raman_active": true, "kinetic_energy": "Se 100%"}, {"frequency_cm-1": 162, "symmetry": "Bg", "relative_intensity": null, "raman_active": true, "kinetic_energy": "Se 69%, Ga 31%"}, {"frequency_cm-1": 171, "symmetry": "Bu", "relative_intensity": null, "raman_active": false, "kinetic_energy": "Se 100%"}, {"frequency_cm-1": 206, "symmetry": "Ag", "relative_intensity": null, "raman_active": true, "kinetic_energy": "Se 100%"}, {"frequency_cm-1": 213, "symmetry": "Eg", "relative_intensity": null, "raman_active": true, "kinetic_energy": "Se 56%, Ga 44%", "motion": "stretches Ga–Se"}, {"frequency_cm-1": 237, "symmetry": "Au (∥ c)", "relative_intensity": 41, "raman_active": false, "kinetic_energy": "Ga 61%, Se 39%", "motion": "stretches Ga–Se"}, {"frequency_cm-1": 239, "symmetry": "Eu (⊥ c)", "relative_intensity": 54, "raman_active": false, "kinetic_energy": "Ga 51%, Se 49%", "motion": "stretches Ga–Se"}, {"frequency_cm-1": 292, "symmetry": "Bg", "relative_intensity": null, "raman_active": true, "kinetic_energy": "Ga 58%, Se 42%", "motion": "stretches Ga–Se"}]}, "structure": {"cell": {"a": 7.283, "c": 6.425}, "sites": [["Ga", "4d", 0, 0.5, 0.25], ["Se", "2a", 0, 0, 0], ["Se", "8h", 0.1752, 0.3214, 0]], "relaxed_in": "r²SCAN+rVV10", "starting_structure": "a calculated one from the Alexandria database"}, "ground_state": {"method": "r²SCAN+rVV10", "program": "dft", "energy_above_hull_meV_per_atom": 39, "magnetic_order": "none"}, "notes_on_the_results": {"notes": ["The Born charges, as means over directions and each element's atoms, are 2.84 for Ga and −1.14 for Se. A line's dipole needn't follow from the mean Born charges, since their principal values run from −3.86 to 5.25 for Se.", "The remaining notes are on the crystal's structure and ground state.", "Another structure of this formula, one from OQMD in space group C2/m, lies 6 meV per atom below the crystal."]}, "run_times": {"this_property": ["r²SCAN+rVV10 finite-difference Γ-point phonons with their ground state (7 atoms, 96 k-points): 32 s on 16 vCPUs (AMD EPYC).", "r²SCAN DFPT permittivity and Born charges with their ground state (7 atoms, 96 k-points, further k-points of its own for the field's response): 27 s on 16 vCPUs (AMD EPYC).", "Together these used 16 vCPU-minutes."]}}